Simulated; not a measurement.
{"formula": "Cs2MgTe2", "space_group": "Ibam", "property": "band gap", "method": {"name": "HSE06, without phonons or spin–orbit coupling, but for the values that name the coupling", "program": "dft", "known_error": "In our tests on 150 semiconductors to which it gave 1 to 4 eV, HSE06 missed the measured gap by 0.3 eV on average, and was up to about 1 eV too narrow in ionic ones."}, "notes": ["The change that spin–orbit coupling makes to the gap is from HSE06 made self-consistent with it.", "Coordinates of k are in the reciprocal axes of the conventional cell."], "values": {"band_gap_eV": 3.12, "gap_type": "indirect", "valence_top_at": "zone-boundary point k = (0, 1, 0)", "conduction_bottom_at": "Γ", "least_direct_gap_eV": 3.38, "least_direct_gap_at": "Γ", "band_gap_with_spin_orbit_eV": 3.08, "least_direct_gap_with_spin_orbit_eV": 3.18}, "structure": {"cell": {"a": 7.98, "b": 15.29, "c": 7.247}, "sites": [["Cs", "8j", 0.1666, 0.3536, 0], ["Mg", "4a", 0, 0, 0.25], ["Te", "8j", 0.1868, 0.1018, 0]], "relaxed_in": "r²SCAN+rVV10", "starting_structure": "a calculated one, made by putting other elements into a structure from the Materials Project or the Crystallography Open Database and relaxing it with the learned potential PET-OMat"}, "ground_state": {"method": "r²SCAN+rVV10", "program": "dft", "energy_above_hull_meV_per_atom": 0, "band_gap_eV": 2.77, "band_gap_with_spin_orbit_eV": 2.74, "magnetic_order": "none"}, "run_times": {"this_property": ["HSE06 single point with band energies (10 atoms, 32 k-points, bands at 3 k-points): 33 s on 16 vCPUs (Intel Xeon).", "HSE06 single point (10 atoms, 16 k-points): 7 s on 16 vCPUs (AMD EPYC).", "HSE06+SOC single point (10 atoms, 16 k-points): 47 s on 16 vCPUs (AMD EPYC).", "Together these used 23 vCPU-minutes."]}}